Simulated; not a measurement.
{"formula": "Ag5Si2Te7", "space_group": "Cc", "property": "relaxed structure and formation energy", "method": {"name": "r²SCAN+rVV10", "program": "dft"}, "notes": ["A learned potential took the relaxation's first steps, and DFT finished it. No distortion of lower symmetry was looked for, except any that an order of spins or orbitals brings, so the crystal may be unstable against one.", "The values with spin–orbit coupling rest on a further run, with no atom moved. All the others leave it out.", "The hull is built from a list of measured and predicted phases of these elements, in the same method. Most of those were relaxed by a learned potential and then loosely by DFT, which in a few left the potential's cell as it was.", "In our tests the cohesive energies of 22 transition metals missed by 0.4 eV per atom on average, and a compound carries its elements' errors in proportion.", "The states at the Fermi level are averaged over about 0.1 eV.", "A label such as Ag1 counts that element's sites, in the structure's order.", "The formation energy is relative to fcc Ag, diamond Si and trigonal Te.", "Our list of phases has no other structure of this formula, so none was compared."], "values": {"formation_energy_eV_per_atom": -0.058, "energy_above_hull_meV_per_atom": 23, "cohesive_energy_eV_per_atom": 3.13, "band_gap_eV": 0.0, "states_at_fermi_level_per_eV_per_atom": 0.46, "unenhanced_sommerfeld_coefficient_mJ_per_K2_per_mol_of_atoms": 1.07, "density_g_per_cm3": 5.93, "volume_Å3_per_atom": 29.76, "magnetic_order": "none", "formation_energy_with_spin_orbit_eV_per_atom": -0.056, "band_gap_with_spin_orbit_eV": 0.0, "states_at_fermi_level_with_spin_orbit_per_eV_per_atom": 0.34, "dimensions_of_bonding": 3, "is_polar": true, "nearest_neighbours_Å": {"Si–Te": 2.5, "Ag–Te": 2.71}, "neighbours": {"Ag1, Ag2, Ag3 and Ag4": "4 Te at 2.71 to 2.85 Å [AgTe₄ tetrahedron, angles 96 to 120°]", "Ag5": "4 Te at 2.72 to 2.78 Å [AgTe₄ tetrahedron, angles 100 to 115°]", "Si1 and Si2": "4 Te at 2.50 to 2.63 Å [SiTe₄ tetrahedron, angles 103 to 116°]", "Te1, Te2, Te3, Te5, Te6 and Te7": "1 Si at 2.50 to 2.52 Å and 3 Ag at 2.71 to 2.81 Å", "Te4": "2 Si at 2.60 and 2.63 Å and 2 Ag at 2.79 and 2.85 Å"}, "lowest_mixture_of_other_formulas": [{"formula": "Ag8SiTe6", "space_group": "Pmn2_1", "share_of_atoms": 0.67, "formation_energy_eV_per_atom": -0.085, "structure_is_from": "Alexandria"}, {"formula": "SiTe2", "space_group": "P2_1/c", "share_of_atoms": 0.295, "formation_energy_eV_per_atom": -0.082, "structure_is_by_analogy": true}, {"formula": "Te", "share_of_atoms": 0.036}], "energy_above_that_mixture_meV_per_atom": 23}, "structure": {"cell": {"a": 19.361, "b": 7.52, "c": 11.454, "beta": 91.97}, "sites": [["Ag", "4a", 0, 0.1304, 0], ["Ag", "4a", 0.0648, 0.3206, 0.3392], ["Ag", "4a", 0.2128, 0.3158, 0.058], ["Ag", "4a", 0.2803, 0.1649, 0.4354], ["Ag", "4a", 0.4309, 0.1844, 0.1527], ["Si", "4a", 0.144, 0.1686, 0.7273], ["Si", "4a", 0.3546, 0.3288, 0.7896], ["Te", "4a", 0.0521, 0.1942, 0.5672], ["Te", "4a", 0.1038, 0.335, 0.9027], ["Te", "4a", 0.1791, 0.1487, 0.2631], ["Te", "4a", 0.2479, 0.3373, 0.6417], ["Te", "4a", 0.3306, 0.1707, 0.9758], ["Te", "4a", 0.3879, 0.3588, 0.3449], ["Te", "4a", 0.4525, 0.1763, 0.6911]], "relaxed_in": "r²SCAN+rVV10", "before_relaxation": {"source": "a guess, made by putting other elements into another crystal's structure, and relaxing or resizing it with learned potentials", "space_group": "Cc", "cell": {"a": 19.458, "b": 7.618, "c": 11.548, "beta": 92.81}, "sites": [["Ag", "4a", 0, 0.1323, 0], ["Ag", "4a", 0.0676, 0.3248, 0.342], ["Ag", "4a", 0.2141, 0.3214, 0.0599], ["Ag", "4a", 0.2814, 0.1683, 0.4324], ["Ag", "4a", 0.4305, 0.1804, 0.1516], ["Si", "4a", 0.1444, 0.1692, 0.7247], ["Si", "4a", 0.3559, 0.3264, 0.7895], ["Te", "4a", 0.0506, 0.1942, 0.5658], ["Te", "4a", 0.1048, 0.3302, 0.9001], ["Te", "4a", 0.1785, 0.1456, 0.2597], ["Te", "4a", 0.2484, 0.3337, 0.6397], ["Te", "4a", 0.3286, 0.1696, 0.9729], ["Te", "4a", 0.3872, 0.3618, 0.3409], ["Te", "4a", 0.4531, 0.1774, 0.6913]]}}, "notes_on_the_results": {"notes": ["Through their 4 Te, Ag1, Ag2 and Ag5 each share corners with 8 Ag (Ag–Te–Ag 95 to 116°) and 4 Si. Through their 4 Te, Ag3 and Ag4 each share corners with 7 Ag (Ag–Te–Ag 97 to 115°) and 5 Si. Through its 4 Te, each Si shares corners with 11 Ag and 1 Si (Si–Te–Si 110°).", "The relaxed crystal is itself among the listed phases, one built by analogy with a form of Cu₅Si₂S₇.", "No lower state came from starting with parallel or opposed spins.", "Its Fermi level lies about 0.3 eV below a gap of about 1.1 eV, with 2 holes between them for every 28 atoms."], "on_the_method": {"known_error": "On compounds with a large volume per atom in our tests, it missed measured formation enthalpies by 0.06 eV per atom and volumes by 1.7% on average. Its competing phases and elements may have used any of our builds. Put on one zero, their energies agreed within 0.13 meV per atom in nine of ten, but about one magnetic run in fifty ended in another state."}}, "run_times": {"relaxation_and_ground_state": ["The learned potential PET-MAD, first guess at the structure, which DFT may not use (28 atoms): 14 s on 4 vCPUs (AMD EPYC).", "r²SCAN+rVV10 single point, 17 runs: from 20 s (28 atoms, 45 k-points, light settings) to 72 s (28 atoms, 45 k-points, spin-polarised, light settings) on 16 vCPUs (AMD EPYC), summing to 13 min.", "r²SCAN+rVV10 relaxation (28 atoms, 50 k-points, 5 steps): 57 s on 16 vCPUs (AMD EPYC).", "r²SCAN+rVV10 single point with band energies (28 atoms, 60 k-points, bands at 102 k-points): 2.2 min on 16 vCPUs (AMD EPYC).", "r²SCAN+rVV10 single point with density of states (28 atoms, 30 k-points, 240-point k-mesh for the density of states): 71 s on 16 vCPUs (AMD EPYC).", "r²SCAN+rVV10+SOC single point with density of states (28 atoms, 30 k-points, 240-point k-mesh for the density of states): 4.0 min on 16 vCPUs (AMD EPYC).", "Together these used 5.8 vCPU-hours."]}}